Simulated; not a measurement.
{"formula": "Sb", "space_group": "R-3m", "property": "sound speeds, the Debye temperature, and rough estimates of the thermal conductivity", "method": {"name": "Christoffel's equation for sound, starting from the crystal as relaxed in optB86b-vdW", "program": "VASP 6.6.1", "run_in": "optB86b-vdW", "by_quantity": ["Debye temperature, longitudinal speed of sound, transverse speed of sound: optB86b-vdW, from the elastic constants"], "in_general": "The elastic constants, from strained cells in the ground state's own method, give the speeds and the Debye temperature. Cahill's model gives the conductivity of a glass, and Slack's formula a rough one for the crystal, with no scattering calculated and the anharmonicity guessed from Poisson's ratio. In our test on 51 measured crystals, with r²SCAN's elastic constants, Slack's was typically off by a factor of 2.6, either way. The ground state's own program gives the stresses. Our own scripts fit the elastic constants to them, and apply the published formulas."}, "values": {"longitudinal_sound_speed_of_a_polycrystal_in_km/s": 3.42, "shear_sound_speed_of_a_polycrystal_in_km/s": 2.05, "Debye_mean_of_the_sound_speeds_in_km/s": 2.16, "highest_sound_speed_in_any_direction_in_km/s": 4.31, "lowest_sound_speed_in_any_direction_in_km/s": 1.53, "acoustic_impedance_of_a_polycrystal_in_MRayl": 22.3, "Debye_temperature_from_the_elastic_constants_in_K": 204, "least_lattice_thermal_conductivity_at_300_K_by_Cahill's_model_in_W/(m_K)": 0.41, "lattice_thermal_conductivity_at_300_K_by_Slack's_formula_in_W/(m_K)": 12.2}, "structure": {"cell": {"a": 4.359, "c": 11.307}, "sites": [["Sb", "6c", 0, 0, 0.2337]], "relaxed_in": "optB86b-vdW", "starting_structure": "a measured one from the Crystallography Open Database"}, "notes_on_the_results": {"notes": ["Sound, from the elastic constants by VASP's optB86b-vdW: in a polycrystal 3.42 km/s lengthwise and 2.05 in shear, from a bulk modulus of 39.5 GPa, a shear modulus of 27.5 GPa and a density of 6.52 g/cm³. Its acoustic impedance is 22.3 MRayl.", "The three waves' speeds in km/s are 3.84, 2.97 and 1.53 along a; 2.62, 2.35 and 2.35 along c. Over all directions they range from 1.53 to 4.31.", "Debye temperature: 204 K, from a mean speed of 2.16 km/s, which is over the single crystal's directions and weights the slowest waves most.", "Cahill's model gives 0.41 W/(m K) at 300 K for the conductivity that its lattice would have as a glass, which is roughly the least that it could have.", "Slack's formula gives 12 W/(m K) at 300 K, for 2 atoms in the primitive cell and a Grüneisen parameter of 1.36, which is only guessed from Poisson's ratio, 0.22. No scattering of phonons was calculated."]}, "run_times": {"this_calculation": ["The learned potential PET-OMat, finite-difference Hessian to precondition DFT's relaxation, 4 runs (2 atoms): 8 to 10 s each on 4 vCPUs (Intel Xeon), summing to 38 s.", "VASP, optB86b-vdW relaxation in a fixed cell for the elastic constants, 4 runs (2 atoms, 19×19×19 k-mesh): from 7.0 min (2 steps) to 11 min (3 steps) on 16 vCPUs, summing to 36 min.", "Together these used 9.7 vCPU-hours."]}}